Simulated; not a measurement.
{"formula": "ScIr", "space_group": "Pm-3m", "property": "electron–phonon coupling and superconductivity", "method": {"name": "Harmonic phonons and their coupling to the electrons by linear response in r²SCAN, without spin–orbit coupling, and then the isotropic Eliashberg equations, with an assumed μ* of 0.13, the conventional value (arXiv:cond-mat/9604124), which we take at the phonons' root mean square energy", "program": "dft", "known_error": "In our tests on 39 superconductors it gave 0.3 to 5.5 times the measured transition temperature, and typically 1.3 times, on 20 its λ was typically 1.5 times the value inferred from experiment, and a few metals that hardly superconduct, or don't, got transitions of up to 12 K."}, "notes": ["The mesh of phonons stands for a supercell 14 Å wide. The electrons' smearing of 0.4 eV, with which the phonons were calculated, can hide a weak charge-density wave. For the sums over the Fermi surface, the phonons and their coupling were interpolated onto a much denser mesh.", "Spin–orbit coupling is left out, which may matter with Ir.", "A transition temperature of zero means that none was found down to 0.1 K."], "caution": "Some of these results are doubtful; see the notes after them.", "values": {"electron_phonon_coupling_lambda": 0.04, "lambda_by_the_element_that_moves": {"Sc": 0.02, "Ir": 0.02}, "three_lowest_branches_share_of_lambda_percent": 55, "most_strongly_coupled_share_of_the_zone_that_gives_half_of_lambda_percent": 8, "superconducting_temperature_K": 0.0, "superconducting_temperature_at_other_mu_star_K": {"0.10": 0, "0.16": 0}, "superconducting_temperature_anisotropic_K": 0.0, "sommerfeld_coefficient_with_phonon_enhancement_mJ_per_K2_per_mol_of_formula_units": 0.82, "states_of_both_spins_at_fermi_level_per_eV_per_atom": 0.17, "plasma_energy_eV": 3.5, "root_mean_square_fermi_speed_1e6_m_per_s": 0.69, "coupling_weighted_logarithmic_mean_phonon_energy_meV": 14, "coupling_weighted_root_mean_square_phonon_energy_meV": 24, "lambda_times_mean_square_phonon_energy_meV2": 21, "phonon_energy_below_which_half_of_lambda_lies_meV": 15, "highest_phonon_energy_meV": 44}, "structure": {"cell": {"a": 3.212}, "sites": [["Sc", "1a", 0, 0, 0], ["Ir", "1b", 0.5, 0.5, 0.5]], "relaxed_in": "r²SCAN", "starting_structure": "a measured one from the Crystallography Open Database"}, "ground_state": {"method": "r²SCAN", "program": "dft", "energy_above_hull_meV_per_atom": 0, "magnetic_order": "none"}, "notes_on_the_results": {"notes": ["The density of states is averaged over much less than 0.1 eV, and a mean over that range differs from it.", "With an eighth of the points on the mesh for the Fermi surface, λ comes out 1% higher. The full mesh's density of states is within 3% of the converged one. The phonons' own mesh wasn't refined. At q = (0.5, 0, 0) and q = (0.5, 0.5, 0) in the reciprocal axes of the cell that is given, where a distortion would double the primitive cell, the phonons are merely interpolated, so an instability there could be missed."]}, "run_times": {"this_property": ["r²SCAN single point (2 atoms, 256 k-points): 4 s on 4 vCPUs (Intel Xeon Platinum 8488C).", "r²SCAN relaxation, 2 runs (2 atoms, 2 steps): 4 s (2,916 k-points) and 7 s (6,912 k-points) on 4 vCPUs (Intel Xeon 6975P-C).", "r²SCAN DFPT electron–phonon coupling with its ground state, Boltzmann resistivity and Eliashberg equations (2 atoms, 1,458 k-points, 54-point q-mesh, 35,152-point fine k- and q-mesh): 6.8 min on 16 vCPUs (Intel Xeon).", "Together these used 1.8 vCPU-hours."]}}